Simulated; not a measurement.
{"formula": "Pb3Ga3Ge2SbO14", "space_group": "P321", "property": "second-order optical susceptibility", "method": {"name": "r²SCAN perturbation theory to third order, for the electrons at low frequency with the ions held", "program": "The DFT code, with our own scripts for the figures over directions", "known_error": "In our tests on 17 crystals with gaps over 1.5 eV in r²SCAN, a main entry was typically 15% from the one measured with infrared light and at worst 3 times it, in NaNO₂, and small entries were far rougher."}, "notes": ["The response has local fields but no excitons, and keeps r²SCAN's own gap, which is about 3.4 eV on its k-mesh, though a mesh can miss the band edges.", "d is half of χ⁽²⁾, in Voigt's notation with x along a and z along c. Symmetry, and Kleinman's at low frequency, gives the entries that aren't listed, and all change sign in the inverted crystal.", "A powder's d is Kurtz and Perry's root mean square over orientations, which ignores phase matching. The largest d is a size, without its sign.", "Miller's ratio is the powder's d over the cube of the mean linear susceptibility.", "The tests that give the known error had no compound of Pb.", "The values leave out spin–orbit coupling.", "The remaining notes are on the crystal's structure and ground state.", "The gap in r²SCAN is typically 20 to 30% too narrow, by our tests.", "With spin–orbit coupling a gap in r²SCAN is usually too narrow, so it needn't be nearer the real one than the gap without."], "caution": "Some of these results are doubtful; see the notes after them.", "values": {"powder_d_pm_per_V": 2.89, "largest_d_with_pump_and_harmonic_polarised_alike_pm_per_V": 4.19, "light_polarised_for_that_d": "along a", "d_pm_per_V": {"d11": -4.19}, "refractive_indices_for_light_polarised": {"across c": 2.033, "along c": 2.02}, "miller_ratio_pm_per_V": 0.096}, "structure": {"cell": {"a": 8.465, "c": 5.126}, "sites": [["Pb", "3e", 0.4207, 0, 0], ["Ga", "3f", 0.7523, 0, 0.5], ["Ge", "2d", "1/3", "2/3", 0.4758], ["Sb", "1a", 0, 0, 0], ["O", "2d", "1/3", "2/3", 0.8114], ["O", "6g", 0.0903, 0.2164, 0.7692], ["O", "6g", 0.1655, 0.7041, 0.3308]], "relaxed_in": "r²SCAN", "starting_structure": "a calculated one from the Materials Cloud three-dimensional crystals database, as copied in the data set Massive Atomic Diversity"}, "ground_state": {"method": "r²SCAN", "program": "dft", "energy_above_hull_meV_per_atom": 0, "magnetic_order": "none"}, "notes_on_the_results": {"notes": ["A polar vibration, at 12 cm⁻¹, is too near zero to tell whether the crystal would distort."]}, "run_times": {"this_property": ["r²SCAN DFPT Raman tensors and χ⁽²⁾ with their ground state (23 atoms, 12 k-points, 45-point k-mesh for the density and further k-points of its own for the field's response): 5.0 min on 16 vCPUs (Intel Xeon)."]}}